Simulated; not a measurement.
{"formula": "Ba2SrInO", "space_group": "P4/mmm", "property": "Bader charges", "method": {"name": "r²SCAN+rVV10, with Bader's analysis of the density", "program": "our DFT code", "known_error": "In our tests on over 100 crystals, our DFT code's and VASP's mean charges of an element differed by 0.01 e in the median, and by about 0.3 e at most, in perchlorates, where our DFT code's match a calculation with all the electrons."}, "notes": ["A Bader charge is not an oxidation state: in a salt it's usually smaller, and in an alloy it also counts how the atoms share the space.", "Our own script averages the atoms' charges, and gives any maximum of the density on a bond between two like atoms of a non-metal or metalloid to those atoms.", "Electrons between the atoms, as in an electride, count as an atom's unless the density has a maximum there."], "caution": "The crystal's structure or ground state is in some doubt; see the notes after the results.", "structure": {"cell": {"a": 5.538, "c": 5.075}, "sites": [["Ba", "2e", 0, 0.5, 0.5], ["Sr", "1a", 0, 0, 0], ["In", "1c", 0.5, 0.5, 0], ["O", "1b", 0, 0, 0.5]], "relaxed_in": "r²SCAN+rVV10", "starting_structure": "a calculated one from the Alexandria database"}, "values": {"mean_charges_e": {"Ba": 1.13, "Sr": 1.3, "In": -2.04, "O": -1.52}, "mean_basin_volumes_Å3": {"Ba": 29.8, "Sr": 22.2, "In": 57.0, "O": 16.9}}, "ground_state": {"method": "r²SCAN+rVV10", "program": "our DFT code", "energy_above_hull_meV_per_atom": 31, "magnetic_order": "antiferromagnetic"}, "notes_on_the_results": {"notes": ["The remaining notes are on the crystal's structure and ground state.", "Only some starts reach its moments, and DFT often gives such a metal moments that the real one lacks, so this one's may not be real."]}, "run_times": {"this_property": ["Our DFT code, r²SCAN+rVV10 single point with Bader charges, 2 runs (10 atoms, 294 k-points, spin-polarised): 15 to 34 s each on 16 vCPUs."]}}